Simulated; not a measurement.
{"formula": "PdAu2Zn6", "space_group": "Immm", "property": "Bader charges", "method": {"name": "r²SCAN, with Bader's analysis of the density", "program": "our DFT code", "known_error": "In our tests on over 100 crystals, our DFT code's and VASP's mean charges of an element differed by 0.01 e in the median, and by about 0.3 e at most, in perchlorates, where our DFT code's match a calculation with all the electrons."}, "notes": ["A Bader charge is not an oxidation state: in a salt it's usually smaller, and in an alloy it also counts how the atoms share the space.", "Our own script averages the atoms' charges, and gives any maximum of the density on a bond between two like atoms of a non-metal or metalloid to those atoms.", "Electrons between the atoms, as in an electride, count as an atom's unless the density has a maximum there.", "The values leave out spin–orbit coupling."], "values": {"mean_charges_e": {"Pd": -0.62, "Au": -0.83, "Zn": 0.38}, "mean_basin_volumes_Å3": {"Pd": 18.8, "Au": 22.2, "Zn": 13.8}}, "structure": {"cell": {"a": 4.396, "b": 7.121, "c": 9.311}, "sites": [["Pd", "2a", 0, 0, 0], ["Au", "4i", 0, 0, 0.3241], ["Zn", "4h", 0, 0.3057, 0.5], ["Zn", "8l", 0, 0.3027, 0.1579]], "relaxed_in": "r²SCAN", "starting_structure": "a calculated one from the Alexandria database"}, "ground_state": {"method": "r²SCAN", "program": "our DFT code", "energy_above_hull_meV_per_atom": 72, "magnetic_order": "none"}, "notes_on_the_results": {"notes": ["The remaining notes are on the crystal's structure and ground state.", "The crystal's relaxation began in space group C2/m with 9 atoms in the primitive cell, and ended within 0.03 Å of the higher symmetry of space group Immm.", "Another structure of this formula, one from Alexandria in space group C2/m, lies 63 meV per atom below the crystal."]}, "run_times": {"this_property": ["Our DFT code, r²SCAN single point with Bader charges (9 atoms, 648 k-points): 9 s on 16 vCPUs (AMD EPYC)."]}}